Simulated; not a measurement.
{"series": "Metals at charge +2 in amorphous La₂Hf₂O₇", "what_changes": "the metal", "about": "These values are gathered from the members' own records, and the series may have further members that aren't given here. A pair of members is compared in the methods that have both. The methods disagree on it if two put it in opposite orders, each by more than any stated margin, and it's otherwise too close to tell if one is within that margin. Signs are counted likewise. A percentage is null where the mean size is within the margin. Agreement between methods doesn't show that they're right.", "quantities": [{"quantity": "the barrier to moving 10 Å from the lowest site, in eV", "methods_and_checks": ["Plane-wave PAW DFT, at Γ, as means over one to four periodic amorphous cells. The cells were quenched by a learned potential, or built by bond switching with an assumed chemistry and annealed by one, and then relaxed by DFT. r²SCAN found the structures. The other methods are single points at its lowest sites and its one or two highest tops, and may themselves prefer others. DD-PBE0 is PBE0 with 1/ε∞ of exact exchange. The guest is one added atom, and a charge is the whole cell's. The barriers missed their check, as singly charged ions' barriers in SiO₂ and As₂Se₃ were about a quarter too low, and most other films and charges are unchecked. Cells scatter by about 20%, and barriers over 2.8 eV are usually too high, as lower chains are missed."], "members": [{"member": "Be", "r²SCAN": 3.02, "r²SCAN+rVV10": 3.04, "PBEsol": 2.82, "HSE06": 3.01, "DD-PBE0": 3.03}, {"member": "Mg", "r²SCAN": 2.46, "r²SCAN+rVV10": 2.46, "PBEsol": 2.35, "HSE06": 2.51, "DD-PBE0": 2.51}, {"member": "Ca", "note": "Some have doubts on their state or path.", "r²SCAN": 2.87, "r²SCAN+rVV10": 2.87, "PBEsol": 2.68}, {"member": "Mn", "r²SCAN": 2.06, "r²SCAN+rVV10": 2.06, "PBEsol": 1.93, "HSE06": 2.09, "DD-PBE0": 2.09}, {"member": "Fe", "r²SCAN": 2.02, "r²SCAN+rVV10": 2.03, "PBEsol": 1.81, "HSE06": 1.94, "DD-PBE0": 1.96}, {"member": "Co", "r²SCAN": 1.98, "PBEsol": 1.82, "HSE06": 2.13, "DD-PBE0": 2.13}, {"member": "Zn", "r²SCAN": 1.83, "r²SCAN+rVV10": 1.83, "PBEsol": 1.7, "HSE06": 1.83, "DD-PBE0": 1.83}, {"member": "Ge", "note": "Some have doubts on their state or path.", "r²SCAN": 2.72, "r²SCAN+rVV10": 2.74, "PBEsol": 2.43, "HSE06": 2.7, "DD-PBE0": 2.71}, {"member": "Sr", "note": "Some have doubts on their state or path.", "r²SCAN": 3.59, "r²SCAN+rVV10": 3.59, "PBEsol": 3.24, "HSE06": 3.64, "DD-PBE0": 3.65}, {"member": "Cd", "r²SCAN": 2.31, "r²SCAN+rVV10": 2.31, "PBEsol": 2.09, "HSE06": 2.34, "DD-PBE0": 2.35}, {"member": "Sn", "note": "Some have doubts on their state or path.", "r²SCAN": 3.58, "r²SCAN+rVV10": 3.59, "PBEsol": 3.15, "DD-PBE0": 3.57}, {"member": "Ba", "note": "Some have doubts on their state or path.", "r²SCAN": 3.61, "r²SCAN+rVV10": 3.6, "PBEsol": 3.38, "HSE06": 3.63, "DD-PBE0": 3.64}, {"member": "Os", "note": "Some have doubts on their state or path.", "r²SCAN": 2.76, "r²SCAN+rVV10": 2.78, "PBEsol": 2.62, "HSE06": 2.81, "DD-PBE0": 2.82}, {"member": "Pb", "note": "Some have doubts on their state or path.", "r²SCAN": 3.26, "r²SCAN+rVV10": 3.25, "PBEsol": 2.99, "HSE06": 3.32, "DD-PBE0": 3.33}]}]}